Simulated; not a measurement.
{"material": "amorphous SiO₂/largely crystalline HfO₂ with an oxide layer of 50% Ca and 50% V", "family": "dipole layers between amorphous silica and largely crystalline hafnia", "design": {"dopant": "V", "codopant": "Ca", "share": 50}, "added_cations_1e14_per_cm2": {"Ca": 3.63, "V": 3.63}, "method": "Learned potentials made this structure. NEP89 quenched the two films, and PET-MAD relaxed them, and then, with every mass set to 25 u, melted the middle of the stack at 5000 K, held it at 3200 K for 4.5 ps, cooled it to 1400 K in 9 ps and then to 100 K, and relaxed it. r²SCAN at 500 eV (PAW, Γ point, dipole correction) then relaxed it for up to 12 steps, towards 0.12 eV/Å. Atoms tagged 0 stayed where the potentials put them, and those tagged 2 moved as one body. The undoped stacks' and crystalline oxides' values were calculated beforehand in the DFT code, with the same PAW files. A threshold shift is the vacuum step of a blank, which is the same stack with a layer of HfO₂, less this stack's.", "check_against_measurements": "This method missed its check: for six elements, differences between mean shifts were 0.32 V off, where 0.25 was allowed and predicting no change gives 0.44. That supports a large change's direction, and not its size. The other quantities are unchecked. No measured shift was compared for Ca. No measured shift was compared for V.", "limits": "There is no silicon channel, gate metal or fixed charge, and the layer was put at the interface by hand. The potentials have no explicit long-range electrostatics. PET-MAD's energies favour large dipoles more than r²SCAN's do, so it probably exaggerates differences between layers. The slab's free faces can set its gap. The melt's height is fixed by an assumed volume for each oxide, which the added thickness mostly repeats.", "note": "This is one small glass. Its step scatters from glass to glass by 0.6 to 1.2 V, depending on the layer, so only the mean of many is a prediction. A state's shares are as the DFT code divides it among the atoms, and another division would give other shares.", "zero_of_the_shifts": "The blank only adds HfO₂ to HfO₂, which should shift nothing, yet its vacuum step lies 0.26 ± 0.05 V from that of the stack with no layer, for an unknown cause. So the zero of these shifts is unsure by about that much, and those from the blank were mostly more negative than the measured ones.", "threshold_shift_of_all_cells_V": {"mean": -0.454, "standard_error": 0.074, "cells": 126, "mean_from_the_stack_with_no_layer": -0.197}, "r2SCAN": {"vacuum_step_hafnia_less_silica_eV": -1.406, "slab_gap_eV": 2.601, "highest_filled_state_shares": {"O": 0.93, "Si": 0.0, "Hf": 0.04, "V": 0.0, "Ca": 0.03}, "lowest_empty_state_shares": {"O": 0.25, "Si": 0.01, "Hf": 0.0, "V": 0.73, "Ca": 0.0}, "threshold_shift_V": 0.036, "largest_force_left_eV_per_angstrom": 0.479, "dopants": {"Ca": {"effective_coordination_number": 4.16, "oxygen_bond_angstrom": 2.301, "share_of_its_oxygens_on_Si": 0.4, "share_of_its_oxygens_on_Hf": 0.33}, "V": {"effective_coordination_number": 3.73, "oxygen_bond_angstrom": 1.705, "share_of_its_oxygens_on_Si": 0.2, "share_of_its_oxygens_on_Hf": 0.4}}, "Si_O_Si_bridges": 45, "oxygens_on_one_Si": 6, "O_O_bonds": 0}, "structure_from_the_learned_potentials": {"cell_angstrom": [10.5, 10.5, 29.0], "elements": "O O Si O O O O Si Si O O Si O O O Si O O Si Si Si O O Si O O O Si O O Si Si O O O O O Si Si O O O Si Si O O Si O O Si O O O O O O O O O Si O Si Si O O O O Si Si O O Si Hf O O O Hf Hf O O O Hf O Hf O Hf Hf O O Hf Hf O O O O Hf O O O O Hf Hf O Hf Hf O O O O O O O O O Hf Hf Hf Hf O O O O O Hf O O Hf O O O O Hf O O O Hf Hf O O O Hf O O O O O O O V O V O O Ca O Ca O O O O V Ca V Ca O O", "tags": "1000101110101100011011011111001100111011010100010001010111100101000010001122121211112122222221222112121221121122111212221221111111121222112212211111111111111111111111", "positions_angstrom": [[9.952, 3.119, 9.9], [0.514, 7.755, 7.88], [7.578, 5.099, 5.918], [5.448, 2.96, 7.272], [0.007, 0.805, 11.098], [6.96, 9.418, 5.701], [1.14, 9.655, 12.952], [9.161, 4.501, 10.171], [2.513, 0.638, 9.147], [1.35, 4.02, 5.334], [1.563, 1.669, 13.179], [0.034, 3.964, 6.318], [1.263, 1.602, 8.958], [3.878, 9.875, 12.646], [3.249, 5.728, 5.564], [6.077, 6.374, 8.172], [7.47, 6.648, 5.344], [7.807, 6.874, 11.861], [10.318, 1.565, 9.689], [3.808, 7.034, 6.328], [6.285, 3.595, 10.245], [9.214, 4.742, 11.807], [5.039, 7.69, 5.499], [4.172, 0.407, 11.422], [0.229, 6.814, 11.737], [7.808, 10.17, 10.469], [7.668, 4.214, 9.641], [3.849, 6.483, 13.126], [6.71, 7.757, 7.605], [0.316, 5.029, 7.51], [6.671, 0.452, 9.71], [2.542, 8.949, 12.602], [4.504, 6.445, 7.702], [2.979, 3.756, 7.405], [6.613, 2.02, 10.272], [2.715, 0.386, 10.716], [9.722, 5.86, 9.457], [4.164, 3.02, 8.229], [9.318, 6.27, 12.439], [9.495, 0.615, 13.435], [4.05, 3.232, 5.081], [1.771, 6.144, 9.61], [5.555, 2.891, 5.666], [0.405, 0.612, 12.684], [9.461, 0.794, 8.512], [3.743, 1.508, 8.638], [9.966, 0.881, 6.983], [5.254, 10.387, 10.377], [0.534, 10.145, 6.67], [2.902, 4.169, 5.814], [2.411, 9.718, 8.409], [6.132, 6.466, 9.786], [6.595, 4.036, 5.154], [6.184, 4.564, 11.58], [0.008, 2.388, 6.706], [5.547, 9.486, 15.817], [5.178, 6.883, 12.254], [2.747, 5.771, 12.13], [2.392, 8.149, 11.198], [0.559, 6.25, 8.521], [9.084, 4.483, 5.752], [6.364, 6.187, 11.37], [1.488, 8.949, 7.324], [4.827, 3.803, 9.508], [8.576, 0.774, 6.172], [6.12, 1.372, 5.491], [6.996, 5.216, 7.454], [7.029, 0.372, 6.427], [1.74, 6.656, 11.162], [2.605, 8.134, 6.438], [6.599, 0.377, 8.051], [6.583, 7.89, 5.981], [1.787, 1.84, 18.504], [5.477, 8.968, 20.171], [6.452, 5.499, 23.911], [1.533, 0.251, 22.105], [4.399, 3.727, 19.772], [2.644, 8.998, 22.386], [6.185, 3.715, 18.482], [9.31, 3.75, 21.906], [6.616, 0.436, 13.816], [1.778, 5.603, 18.544], [9.59, 3.667, 15.055], [9.404, 3.744, 19.834], [4.01, 2.001, 23.875], [1.633, 9.026, 18.356], [0.058, 0.248, 23.492], [4.063, 0.252, 21.911], [9.258, 2.001, 23.866], [2.647, 2.001, 22.395], [7.894, 5.498, 22.383], [9.257, 5.504, 23.862], [6.453, 8.994, 23.911], [3.014, 0.24, 18.231], [1.201, 1.999, 23.919], [5.308, 0.245, 23.496], [4.06, 3.748, 21.911], [0.462, 7.265, 18.233], [0.496, 0.216, 18.234], [6.779, 3.746, 22.104], [4.296, 7.287, 19.807], [5.307, 7.246, 23.489], [8.217, 7.335, 18.239], [5.308, 3.747, 23.496], [7.896, 1.998, 22.388], [8.144, 5.456, 20.132], [2.909, 5.585, 20.283], [1.53, 3.749, 22.105], [5.394, 1.932, 19.935], [8.166, 8.963, 20.28], [9.308, 7.248, 21.9], [6.78, 0.247, 22.101], [0.204, 5.318, 19.786], [6.724, 1.545, 16.278], [6.83, 1.781, 18.407], [0.055, 3.749, 23.494], [6.901, 8.999, 18.701], [2.644, 5.501, 22.389], [1.2, 5.501, 23.913], [9.312, 0.253, 21.904], [3.056, 7.15, 18.184], [4.058, 7.246, 21.905], [6.453, 1.995, 23.915], [4.282, 0.187, 19.816], [8.137, 2.046, 20.128], [0.147, 8.988, 19.985], [9.615, 0.246, 19.739], [5.691, 0.11, 18.303], [2.919, 1.922, 20.269], [6.296, 3.665, 14.31], [2.906, 8.964, 20.172], [0.055, 7.248, 23.486], [5.387, 5.554, 19.875], [1.527, 7.249, 22.094], [4.01, 8.997, 23.861], [7.894, 8.998, 22.381], [6.822, 5.69, 18.36], [0.205, 2.172, 19.767], [6.778, 7.248, 22.094], [1.202, 8.996, 23.911], [9.581, 7.245, 19.746], [9.259, 8.999, 23.856], [4.008, 5.501, 23.866], [2.995, 7.805, 13.7], [4.354, 5.968, 14.572], [8.984, 3.779, 17.824], [2.779, 3.753, 18.453], [5.66, 7.415, 18.162], [3.262, 2.078, 13.576], [0.766, 5.21, 16.683], [5.464, 4.652, 15.357], [9.422, 6.724, 13.949], [4.325, 1.868, 12.137], [7.999, 9.548, 12.489], [4.543, 3.794, 16.345], [3.882, 7.913, 16.049], [0.843, 2.524, 16.8], [4.088, 1.221, 14.899], [1.779, 8.66, 16.413], [6.619, 5.509, 16.381], [5.722, 0.536, 15.246], [0.078, 7.295, 15.805], [10.26, 3.788, 16.531], [8.048, 2.288, 14.173], [3.261, 3.612, 13.898], [8.213, 0.142, 18.31]]}, "structure_after_r2SCAN": {"cell_angstrom": [10.5, 10.5, 29.0], "elements": "O O Si O O O O Si Si O O Si O O O Si O O Si Si Si O O Si O O O Si O O Si Si O O O O O Si Si O O O Si Si O O Si O O Si O O O O O O O O O Si O Si Si O O O O Si Si O O Si Hf O O O Hf Hf O O O Hf O Hf O Hf Hf O O Hf Hf O O O O Hf O O O O Hf Hf O Hf Hf O O O O O O O O O Hf Hf Hf Hf O O O O O Hf O O Hf O O O O Hf O O O Hf Hf O O O Hf O O O O O O O V O V O O Ca O Ca O O O O V Ca V Ca O O", "tags": "1000101110101100011011011111001100111011010100010001010111100101000010001122121211112122222221222112121221121122111212221221111111121222112212211111111111111111111111", "positions_angstrom": [[9.973, 3.113, 9.774], [0.514, 7.755, 7.88], [7.578, 5.099, 5.918], [5.448, 2.96, 7.272], [-0.03, 0.822, 11.093], [6.96, 9.418, 5.701], [1.071, 9.501, 12.87], [9.155, 4.455, 10.08], [2.519, 0.631, 9.149], [1.35, 4.02, 5.334], [1.364, 1.506, 13.274], [0.034, 3.964, 6.318], [1.272, 1.588, 8.947], [3.797, 9.757, 12.624], [3.249, 5.728, 5.564], [6.077, 6.374, 8.172], [7.47, 6.648, 5.344], [7.875, 6.781, 11.776], [10.331, 1.553, 9.671], [3.808, 7.034, 6.328], [6.298, 3.556, 10.233], [9.188, 4.586, 11.717], [5.039, 7.69, 5.499], [4.095, 0.371, 11.478], [0.291, 6.6, 11.782], [7.754, 10.082, 10.429], [7.652, 4.175, 9.578], [3.919, 6.378, 13.012], [6.71, 7.757, 7.605], [0.316, 5.029, 7.51], [6.638, 0.425, 9.716], [2.489, 8.805, 12.578], [4.504, 6.445, 7.702], [2.979, 3.756, 7.405], [6.642, 1.988, 10.322], [2.671, 0.355, 10.713], [9.708, 5.856, 9.444], [4.164, 3.02, 8.229], [9.335, 6.07, 12.38], [9.308, 0.294, 13.309], [4.05, 3.232, 5.081], [1.78, 6.065, 9.569], [5.555, 2.891, 5.666], [0.267, 0.435, 12.667], [9.461, 0.794, 8.512], [3.743, 1.508, 8.638], [9.966, 0.881, 6.983], [5.208, 10.437, 10.418], [0.534, 10.145, 6.67], [2.902, 4.169, 5.814], [2.411, 9.718, 8.409], [6.141, 6.424, 9.774], [6.595, 4.036, 5.154], [6.222, 4.518, 11.584], [0.008, 2.388, 6.706], [5.123, 8.95, 15.492], [5.248, 6.888, 12.202], [2.863, 5.629, 12.003], [2.37, 8.03, 11.158], [0.559, 6.25, 8.521], [9.084, 4.483, 5.752], [6.406, 6.135, 11.336], [1.488, 8.949, 7.324], [4.836, 3.774, 9.521], [8.576, 0.774, 6.172], [6.12, 1.372, 5.491], [6.996, 5.216, 7.454], [7.029, 0.372, 6.427], [1.779, 6.517, 11.133], [2.605, 8.134, 6.438], [6.599, 0.377, 8.051], [6.583, 7.89, 5.981], [1.502, 0.913, 18.334], [5.201, 8.052, 20.015], [6.163, 4.562, 23.744], [1.244, -0.686, 21.938], [4.132, 2.84, 19.585], [2.355, 8.061, 22.22], [5.966, 2.798, 18.303], [9.02, 2.812, 21.739], [6.337, 0.005, 13.614], [1.536, 4.683, 18.392], [9.33, 2.929, 14.89], [9.114, 2.828, 19.666], [3.72, 1.064, 23.708], [1.326, 8.112, 18.288], [-0.232, -0.689, 23.325], [3.774, -0.685, 21.744], [8.969, 1.064, 23.699], [2.358, 1.064, 22.228], [7.604, 4.561, 22.216], [8.967, 4.567, 23.695], [6.164, 8.057, 23.744], [2.736, -0.697, 18.055], [0.911, 1.062, 23.752], [5.019, -0.692, 23.329], [3.771, 2.811, 21.744], [0.207, 6.323, 18.174], [0.209, -0.691, 18.108], [6.49, 2.81, 21.937], [4.036, 6.377, 19.642], [5.018, 6.309, 23.322], [7.964, 6.44, 18.077], [5.018, 2.81, 23.33], [7.606, 1.061, 22.222], [7.839, 4.543, 19.918], [2.654, 4.629, 20.111], [1.241, 2.812, 21.938], [5.099, 1.032, 19.755], [7.885, 8.04, 20.13], [9.018, 6.311, 21.733], [6.491, -0.69, 21.934], [-0.056, 4.351, 19.63], [6.43, 0.813, 16.168], [6.557, 0.86, 18.265], [-0.234, 2.812, 23.327], [6.632, 8.089, 18.554], [2.354, 4.564, 22.222], [0.91, 4.564, 23.746], [9.022, -0.684, 21.737], [2.758, 6.285, 18.062], [3.769, 6.309, 21.738], [6.163, 1.058, 23.748], [4.0, -0.723, 19.65], [7.86, 1.106, 19.976], [-0.158, 8.075, 19.847], [9.322, -0.652, 19.585], [5.413, -0.812, 18.132], [2.62, 0.975, 20.095], [5.81, 3.048, 14.429], [2.628, 8.056, 20.039], [-0.234, 6.311, 23.319], [5.117, 4.654, 19.678], [1.237, 6.312, 21.927], [3.721, 8.06, 23.694], [7.604, 8.061, 22.214], [6.513, 4.78, 18.107], [-0.077, 1.276, 19.595], [6.488, 6.311, 21.927], [0.912, 8.059, 23.744], [9.278, 6.303, 19.609], [8.97, 8.062, 23.69], [3.719, 4.564, 23.7], [2.988, 7.621, 13.624], [4.455, 5.726, 14.385], [8.723, 2.837, 17.649], [2.535, 2.807, 18.25], [5.387, 6.547, 17.957], [3.043, 1.929, 13.7], [0.483, 4.297, 16.593], [5.418, 4.404, 15.313], [9.3, 6.352, 13.914], [4.144, 1.805, 12.265], [7.864, 9.235, 12.37], [4.532, 4.177, 16.704], [3.556, 7.312, 16.01], [0.557, 1.594, 16.61], [3.809, 0.903, 14.916], [1.4, 7.78, 16.335], [6.881, 4.928, 16.062], [5.392, 0.007, 15.036], [-0.35, 6.445, 15.908], [9.994, 2.888, 16.378], [7.68, 1.865, 13.886], [2.985, 3.423, 14.202], [7.944, -0.779, 18.136]]}, "run_times": ["melt and quench of 2 cells with the learned potential PET-MAD, 64 runs (166 atoms): 2,355 to 5,177 s each on 4 vCPUs (AMD EPYC, Intel Xeon).", "r²SCAN relaxation, 128 runs (166 atoms): 123 to 894 s each on 16 vCPUs (AMD EPYC, Intel Xeon).", "HSE06 single point, 4 runs (166 atoms): 862 to 1,132 s each on 16 vCPUs (Intel Xeon)."]}